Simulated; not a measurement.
{"formula": "BaAg5S4", "space_group": "P-1", "property": "orbital make-up of the electronic states", "method": {"name": "r²SCAN+rVV10, with Löwdin's projections of the states", "program": "our DFT code", "known_error": "In our tests on 61 crystals, our DFT code and VASP agreed within 0.05 eV on a centre and 1 point on a share nine times in ten, but another choice of orbitals often changes a share by 10 to 60% of itself, and typically moves a centre by 0.1 eV, or by 0.3 for an early metal's d and 0.7 for a metal's p."}, "notes": ["Our DFT code projects the states on free atoms' orbitals, made orthogonal by Löwdin's method, and our own script averages over energy, so counts and shares are approximate.", "A shell's centre is the mean energy of the middle 80% of its filled states, over all its element's atoms, and its marks are the means around their 10% and 90% points. Its count includes its share of the bonds, so a formally empty shell has one too.", "Energies are from the Fermi level, and states are counted down to −12 eV, or −17 for Ba 5p and S 3p. A shell may have gaps between its marks, so its centre is a mean and needn't be a level. Weight in a distant band can pull a mark far out, and the centre too.", "Densities of states are of both spins, and are converged to about 5%, except beside narrow peaks and in dips. Those at the Fermi level are averaged over about 0.1 eV, so beside a steep edge they take in its tail.", "The rest of the states lies in shells that aren't named, such as most elements' outer s, or in no orbital, as between the atoms. Most metals' empty p shells aren't projected on, so their neighbours' counts and shares take in part of that weight.", "The empty d shell of Ba is projected on for the shares, and not for the counts.", "The d shell of Ba is wide enough to take in part of the neighbours' states, so its weight at the Fermi level can be too high.", "These states are calculated without spin–orbit coupling, which would split Ba 5p."], "caution": "The crystal's structure or ground state is in some doubt; see the notes after the results.", "values": {"filled_shells": {"Ag 4d": {"electrons_per_atom": 9.8, "centre_eV": -3.67, "lower_mark_eV": -4.9, "upper_mark_eV": -2.0}, "Ba 5p": {"electrons_per_atom": 6.0, "centre_eV": -12.39, "lower_mark_eV": -13.4, "upper_mark_eV": -11.4}, "S 3p": {"electrons_per_atom": 5.0, "centre_eV": -2.62, "lower_mark_eV": -5.2, "upper_mark_eV": -0.5}}, "states_at_the_fermi_level_per_eV_per_atom": 0.44, "mean_states_per_eV_per_atom_in_ranges_from_the_fermi_level": {"−1.5 to 0 eV": 0.71, "−0.3 to 0 eV": 0.64, "0 to 0.3 eV": 0.32, "0 to 1.5 eV": 0.067}, "shares_at_the_fermi_level_percent": {"S 3p": 65, "Ag 4d": 28, "Ba 5d": 1, "the rest": 5}, "states_at_the_fermi_level_per_eV_per_atom_of_its_element": {"Ag 4d": 0.25, "Ba 5d": 0.065, "S 3p": 0.72}}, "structure": {"cell": {"a": 4.452, "b": 7.148, "c": 8.749, "alpha": 66.25, "beta": 79.26, "gamma": 91.34}, "sites": [["Ag", "1a", 0, 0, 0], ["Ag", "2i", 0.2095, 0.3068, 0.1069], ["Ag", "2i", 0.4345, 0.7082, 0.2167], ["Ba", "1f", 0.5, 0, 0.5], ["S", "2i", 0.0722, 0.917, 0.2834], ["S", "2i", 0.3298, 0.5779, 0.8017]], "relaxed_in": "r²SCAN+rVV10", "starting_structure": "a calculated one from the Alexandria database"}, "ground_state": {"method": "r²SCAN+rVV10", "program": "our DFT code", "energy_above_hull_meV_per_atom": 122, "magnetic_order": "ferromagnetic", "kind_of_order_is_decided_in_this_method": false}, "notes_on_the_results": {"notes": ["Within 1.5 eV of the Fermi level the density of states, per eV and atom and averaged over about 0.1 eV, is highest (0.86) at −1.40 eV. Within 1.5 eV of the Fermi level it is lowest (0.000) at +1.15 eV.", "The remaining notes are on the crystal's structure and ground state.", "The magnetic order is undecided, since a rougher run with opposed spins, which are slight within the atomic spheres, ended near or below parallel spins and wasn't followed up. DFT often gives a metal weak moments that the real one lacks, so this one's may not be real."]}, "run_times": {"this_property": ["Our DFT code, r²SCAN+rVV10 single point with density of states, 2 runs (10 atoms, 240 k-points, 1,350-point k-mesh for the density of states, spin-polarised): 2.7 min each on 16 vCPUs (AMD EPYC).", "Of these, the runs added for the analysis of the shells (methods run: r²SCAN+rVV10) used 43 vCPU-minutes.", "Of these, the runs added for the analysis of the Fermi level (methods run: r²SCAN+rVV10) used 43 vCPU-minutes.", "A calculation may also rest on runs that weren't added for it."]}}